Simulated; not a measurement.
{"formula": "In3AlSb4", "space_group": "P-43m", "property": "point defect", "of": {"defect": "Sn on In's site"}, "method": {"name": "r²SCAN+rVV10 supercell at one k-point, searched from several starting structures in PBEsol, corrected for its size, and set against HSE06's band edges", "program": "VASP 6.6.1, with our DFT code for the band edges and the permittivity, and pydefect 0.10.1 for the correction", "known_error": "Twenty donors' levels were 0.15 eV from measured ones on average, but the seven deeper than 0.1 eV were 0.4 off and the worst 1.4; formation energies were 0.5 eV off for Schottky and Frenkel pairs, nearly all in halides, and a like calculation of neutral oxygen vacancies was 0.8 eV off."}, "notes": ["Charges from +1 to −1 were calculated, in a supercell of 48 atoms whose images lie 11.1 Å apart. There, at one mean-value k-point, away from Γ, VASP relaxed nine defect structures with PBEsol, and then, with r²SCAN+rVV10, the best at each charge that the defect held. A relaxation stops, often at its first step in the second functional, once it is predicted to gain under 4 meV more in the first or 8 meV in the second, and that gain is counted. One that runs out of steps may have up to 50 meV left. The size correction (after Kumagai and Oba) uses a static permittivity of 15.2.", "A DX centre isn't ruled out, since the search has missed that deep state of charge −1 in other such donors. Only the nearest neighbours are listed, so longer bonds may be left out.", "The remaining notes are on the crystal's structure and ground state.", "Without spin–orbit coupling, a narrow gap in r²SCAN+rVV10 of a compound of Sb, Te, Hg or Tl can be too wide as well as too narrow.", "With spin–orbit coupling a gap in r²SCAN+rVV10 is usually too narrow, so it needn't be nearer the real one than the gap without."], "values": {"host_band_gap_eV": 0.84, "stable_charges": [1, 0], "transition_levels": [{"charges": "+1/0", "above_valence_band_eV": 0.83, "below_conduction_band_eV": 0.0, "kind": "shallow donor"}], "formation_energy_with_fermi_level_at_valence_band_top_eV": {"+1": -0.22, "0": 0.62, "-1": 2.21}, "formation_energy_with_fermi_level_in_mid_gap_eV": 0.2, "growth_for_these_energies": {"favours_the_defect": "most", "chemical_potentials_from_elements_at_0_K_eV": {"Sn": 0.0, "In": -0.39}, "in_equilibrium_with": ["the phases into which the crystal would decompose, in its place", "solid InAlSb₂ from Alexandria", "solid SnSb from the Materials Project"]}}, "structure": {"cell": {"a": 6.427}, "sites": [["In", "3c", 0, 0.5, 0.5], ["Al", "1a", 0, 0, 0], ["Sb", "4e", 0.2415, 0.2415, 0.2415]], "relaxed_in": "r²SCAN+rVV10", "starting_structure": "an ordered model of a disordered alloy, made by putting other elements into a structure from the Materials Project or the Crystallography Open Database and relaxing it with the learned potential PET-OMat"}, "ground_state": {"method": "r²SCAN+rVV10", "program": "our DFT code", "energy_above_hull_meV_per_atom": 6, "magnetic_order": "none"}, "notes_on_the_results": {"notes": ["Aligned by the mean electrostatic potential, HSE06's valence-band top lies 0.14 eV below r²SCAN+rVV10's, and its conduction-band bottom 0.10 eV above r²SCAN+rVV10's, whose gap is 0.59 eV with the supercell's settings. These values leave out spin–orbit coupling, which narrows the ground state's gap by 0.21 eV. Unless it is said below, a deep level stays put while those edges move, so its depth changes by that edge's shift.", "The level (+1/0) is shallow: no deeper state of its electron was found by a search that began in PBEsol, and a hydrogen-like model with a calculated band mass of 0.066 free-electron masses binds it by under 0.01 eV. No negative state was found to be stable in the gap (though the crossing (+1/−1) lies only 0.37 eV inside the conduction band).", "At a charge of +1, it has 4 Sb at 2.83 Å, where In had 4 Sb at 2.82 Å.", "At a charge of −1 it or the atoms near it can rearrange, but the best such structure that was found misses being stable by 0.75 eV where it comes nearest: it has 3 Sb at 2.85 to 2.89 Å, 1 Al at 3.33 Å and 2 In at 3.37 Å, where In had 4 Sb at 2.82 Å, and lies 1.7 Å off the site.", "These energies put the crystal 6 meV per atom above its competing phases of other formulas, which is within the functional's error, so it is taken as level with them, which narrows the chemical potentials' range or fixes them.", "With the Fermi level less than 0.22 eV above the valence-band top its energy is below zero, so it would form until it had pushed the Fermi level back.", "The remaining notes are on the crystal's structure and ground state.", "Another structure of this formula, one built by analogy with a form of In₃GaSb₄, in space group I-42m, lies 5 meV per atom below the crystal."]}, "run_times": {"this_property": ["Our DFT code, r²SCAN single point, 2 runs (8 atoms): 11 s (32 k-points) and 18 s (128 k-points) on 4 vCPUs (Intel Xeon).", "Our DFT code, r²SCAN single point with band energies, 3 runs (8 atoms, 5×5×5 k-mesh): from 14 s (bands at 4 k-points) to 20 s (bands at 36 k-points) on 4 vCPUs (Intel Xeon), summing to 49 s.", "Our DFT code, HSE06 single point with band energies (8 atoms, 54 k-points, bands at 2 k-points): 29 s on 16 vCPUs (AMD EPYC).", "Our DFT code, r²SCAN DFPT Γ-point phonons, permittivity and Born charges with their ground state (8 atoms, 128 k-points, 128-point k-mesh for the density and further k-points of its own for the field's response): 39 s on 16 vCPUs (AMD EPYC).", "pydefect, finite-size charge corrections, 8 runs: 2 s each on 4 vCPUs (Intel Xeon), summing to 16 s.", "Its runs, timed or not, include those on the perfect crystal, and any on an element, but not those behind its hull of competing phases."]}}